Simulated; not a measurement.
{"formula": "C18H10Br2N2O2S", "space_group": "C2/c", "property": "electric field gradients and quadrupole couplings", "method": {"name": "r²SCAN+rVV10", "program": "dft", "known_error": "In our tests on 74 crystals, 83 quadrupole couplings of various elements lay typically 10% from the measured ones, and within 25% four times in five, though small ones can be far off."}, "notes": ["The gradients are for atoms at rest. Vzz is the tensor's principal value of largest size. A coupling is the size of eQVzz/h, for the isotope's tabulated quadrupole moment Q (Stone, IAEA, INDC(NDS)-0833, 2021). A site's number counts its element's sites in the structure's order.", "Our tests had no ²H, and no ¹⁴N in a molecule. Where water or a CH₃, NH₃ or NH₄ group turns, a measured coupling is an average, and can be far smaller.", "The remaining notes are on the crystal's structure and ground state.", "In a crystal of molecules, the gap in r²SCAN+rVV10 was typically 35 to 45% narrower than by G₀W₀ in our tests."], "values": {"sites": {"C1": {"Vzz_1e21_V_per_m2": 3.35, "asymmetry": 0.49}, "C2": {"Vzz_1e21_V_per_m2": -2.32, "asymmetry": 0.36}, "C3": {"Vzz_1e21_V_per_m2": 3.36, "asymmetry": 0.1}, "C4": {"Vzz_1e21_V_per_m2": 2.42, "asymmetry": 0.31}, "C5": {"Vzz_1e21_V_per_m2": 2.39, "asymmetry": 0.72}, "C6": {"Vzz_1e21_V_per_m2": 2.45, "asymmetry": 0.42}, "C7": {"Vzz_1e21_V_per_m2": 3.04, "asymmetry": 0.21}, "C8": {"Vzz_1e21_V_per_m2": -3.44, "asymmetry": 0.5}, "C9": {"Vzz_1e21_V_per_m2": 2.69, "asymmetry": 0.38}, "H1": {"Vzz_1e21_V_per_m2": 2.77, "asymmetry": 0.05, "isotope": "2H", "quadrupole_coupling_size_MHz": 0.191, "highest_NQR_line_MHz": 0.146}, "H2": {"Vzz_1e21_V_per_m2": 2.86, "asymmetry": 0.06, "isotope": "2H", "quadrupole_coupling_size_MHz": 0.198, "highest_NQR_line_MHz": 0.151}, "H3": {"Vzz_1e21_V_per_m2": 2.86, "asymmetry": 0.07, "isotope": "2H", "quadrupole_coupling_size_MHz": 0.197, "highest_NQR_line_MHz": 0.151}, "H4": {"Vzz_1e21_V_per_m2": 2.91, "asymmetry": 0.05, "isotope": "2H", "quadrupole_coupling_size_MHz": 0.201, "highest_NQR_line_MHz": 0.153}, "H5": {"Vzz_1e21_V_per_m2": 2.85, "asymmetry": 0.06, "isotope": "2H", "quadrupole_coupling_size_MHz": 0.197, "highest_NQR_line_MHz": 0.151}, "O": {"Vzz_1e21_V_per_m2": 12.0, "asymmetry": 0.17, "isotope": "17O", "quadrupole_coupling_size_MHz": 7.44, "highest_NQR_line_MHz": 2.22}, "N": {"Vzz_1e21_V_per_m2": -10.1, "asymmetry": 0.38, "isotope": "14N", "quadrupole_coupling_size_MHz": 5.0, "highest_NQR_line_MHz": 4.22}, "S": {"Vzz_1e21_V_per_m2": 0.82, "asymmetry": 0.48, "isotope": "33S", "quadrupole_coupling_size_MHz": 1.37, "highest_NQR_line_MHz": 0.712}, "Br": {"Vzz_1e21_V_per_m2": 74.3, "asymmetry": 0.1, "Vzz_axis": "towards a neighbouring C", "isotope": "79Br", "quadrupole_coupling_size_MHz": 555, "highest_NQR_line_MHz": 278}}}, "structure": {"cell": {"a": 22.028, "b": 4.904, "c": 17.46, "beta": 123.81}, "sites": [["C", "8f", 0.0146, 0.1995, 0.4411], ["C", "8f", 0.0255, 0.0719, 0.6933], ["C", "8f", 0.0287, -0.0016, 0.3953], ["C", "8f", 0.0956, 0.0531, 0.2372], ["C", "8f", 0.1021, 0.2615, 0.1846], ["C", "8f", 0.1575, 0.0107, 0.8255], ["C", "8f", 0.168, 0.4087, 0.2245], ["C", "8f", 0.221, 0.133, 0.3595], ["C", "8f", 0.2269, 0.3493, 0.3111], ["H", "8f", 0.0566, 0.2587, 0.5112], ["H", "8f", 0.082, 0.0964, 0.93], ["H", "8f", 0.1555, 0.1751, 0.8651], ["H", "8f", 0.1702, 0.4296, 0.6839], ["H", "8f", 0.2229, 0.0346, 0.6582], ["O", "8f", 0.0632, 0.4514, 0.8202], ["N", "8f", 0.0476, 0.3307, 0.0974], ["S", "4e", 0, 0.6983, 0.25], ["Br", "8f", 0.1943, 0.4619, 0.5245]], "relaxed_in": "r²SCAN+rVV10", "starting_structure": "a measured one from the Crystallography Open Database"}, "ground_state": {"method": "r²SCAN+rVV10", "program": "dft", "energy_above_hull_meV_per_atom": 338, "magnetic_order": "none"}, "notes_on_the_results": {"notes": ["Among the atoms of Br, Vzz lies along 2 different directions.", "By Löwdin's projections, Br's p orbital along the axis of Vzz holds 1.19 electrons, and the two across it 1.94 each on average. These counts move charge from anions to cations, so they compare only between sites with like neighbours, and to about 0.03 electron. In our tests such counts followed large changes of a gradient, but not always those of about 10%."]}, "run_times": {"this_property": ["r²SCAN+rVV10 single point with electric field gradients (70 atoms, 54 k-points): 26 s on 16 vCPUs (AMD EPYC).", "r²SCAN+rVV10 single point (70 atoms, 54 k-points): 40 s on 16 vCPUs (AMD EPYC).", "Together these used 18 vCPU-minutes."]}}